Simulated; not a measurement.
{"subject": "Diffusion of one Ag adatom on Al(111) under 1.5% of biaxial tension", "series": ["Adatoms on Al(111) under 1.5% of biaxial tension, in which the adatom changes", "Ag adatoms on Al(111), under strain, in which the biaxial strain changes"], "substrate": "The cell has Al₆₄ and one adatom, in 11.45 × 11.45 Å at 60°, and is 22.4 Å high. It was cut from the fcc crystal (a = 3.990 Å in r²SCAN+rVV10), with close-packed rows along x, and its lowest 32 atoms are held. The clean slab was relaxed in each semilocal method, also from one random shake, which found nothing lower by over 0.02 eV. No other reconstruction was tried, whatever the real face does.", "method": {"r²SCAN+rVV10": "Plane-wave PAW in the DFT code, with a cutoff of 450 eV (the middle of a smooth one), 3 × 3 k-points centred on Γ, Gaussian smearing of 0.15 eV extrapolated to zero, and a dipole correction. Sites and saddles were run without spin, unless a test of each found a lower magnetic state. Each site and saddle is converged to 0.03 eV/Å on DFT's own forces, and each saddle's DFT curvature along its path is negative or nearly zero, unless a doubt says otherwise. Forces had an SCF tolerance of 1e-6 eV an atom, which is looser than the default. Each energy had the default, and the program's search for lower electronic states.", "PBEsol": "Converged in the same way at its own lattice constant (+0.6%), with a cutoff of 420 eV. Its points began at r²SCAN+rVV10's, and it had no search of its own for other sites or paths.", "RPBE": "Converged in the same way at its own lattice constant (+1.9%), with a cutoff of 420 eV. Its points began at r²SCAN+rVV10's, and it had no search of its own for other sites or paths.", "search": "The learned potential PET-MAD-S v1.6.0, corrected to this case's 24 r²SCAN+rVV10 points, proposed the structures. From 6 unlike places it found 2 sites and traced 1 path between sites, and 4 exchanges with one surface atom, of which DFT followed the lowest if it came within about 0.6 eV of the hops. Every energy here is DFT's, but which sites a saddle joins, and the stability of each point in other directions, rest on that corrected potential.", "left_out": "The energies have no zero-point or thermal part, and no spin–orbit coupling. The cell is neutral, and the surface has no defects but those named."}, "known_errors": ["No measurement on a strained, capped, alloyed or partly covered metal was compared. Against 87 measured barriers on flat faces, mostly of metals, r²SCAN+rVV10's median error is 26% (0.08 eV), more often too high than too low, which misses our mark of 20%. Between cases that share an adatom or a substrate and differ by over 0.1 eV, it has the right order in 169 of 186 pairs, with a mean error of 47% of the mean difference. The measurements have errors too, and those of different laboratories sometimes differ severalfold. On the 67 that all three have, the median errors are 25% in r²SCAN+rVV10, 26% in PBEsol and 19% in RPBE.", "Against 26 measured adsorption energies of metal atoms, nearly all on metals, r²SCAN+rVV10's median error is 26% (0.53 eV; always guessing the measured median gives 15%), and it binds too strongly in 21. That misses our mark of 10%.", "A harder search from other starts, begun on another potential, was made for 24 random cases of this sort. It changed none of 31 barriers by over 0.03 eV, and 2 more had a value in only one of the searches. Rearranged structures are only met by chance, and it met one over 0.1 eV below the usual search's lowest in 1 of those cases. In one its lowest site was 1.6 eV (20%) higher.", "In 15 random cases on flat metals, two more layers with a finer k-mesh and more vacuum changed barriers by a mean of 0.01 eV (2% of their mean size) and at most 0.03 eV, and adsorption energies by a mean of 0.04 eV (1% or less of their mean size) and at most 0.14 eV. In 1 case the larger cell gave no barrier. In one more the two cells' lowest sites were unlike structures, 2.8 eV apart.", "In 11 random cases on flat metals, a wider cell changed barriers by a mean of 0.01 eV (3% of their mean size) and at most 0.07 eV, and adsorption energies by a mean of 0.04 eV (1% of their mean size) and at most 0.11 eV. In one more the two cells' lowest sites were unlike structures, 1.1 eV apart."], "meanings": "An adsorption energy is from the clean slab and the free atom, and is negative where the atom binds. A barrier for hopping is the highest saddle on the lowest route that was found from the adatom's lowest site to a copy of it, less that site's energy. A structure counts as rearranged, and not as a site, if an atom of the slab has left its place, or if the adatom lies over 2 Å below where it would touch the slab from above (by covalent radii). In an exchange the adatom takes a surface atom's place, and that atom becomes the adatom. Its barrier also counts from the lowest site.", "energies_eV": {"barrier for hopping, in the easiest direction": {"r²SCAN+rVV10": 0.079, "PBEsol": 0.061, "RPBE": 0.073}, "barrier for exchange with a surface atom": {"r²SCAN+rVV10": 0.679, "PBEsol": 0.57, "RPBE": 0.586}, "adsorption energy": {"r²SCAN+rVV10": -2.44, "PBEsol": -2.559, "RPBE": -1.823}}, "agreement_between_methods": ["The barrier for hopping spans 0.018 eV among these 3 methods, or 25% of their mean size.", "The adsorption energy spans 0.736 eV among these 3 methods, or 32% of their mean size.", "Of the easiest hop and exchange, the easiest hop is lower in r²SCAN+rVV10, PBEsol and RPBE.", "They agree on the sign of each energy that more than one of them gives."], "rates_per_second": {"about": "At 25, 100, 250 and 400 °C, for crossing one copy of that saddle from the site that its barrier counts from, by transition-state theory with no tunnelling or recrossing. Every method takes r²SCAN+rVV10's prefactors, which treat the adatom alone, on a held slab, as a quantum harmonic oscillator. The prefactors haven't been checked against measurements, and an error of 0.1 eV in a barrier changes a rate 49-fold at 25 °C and 5.6-fold at 400 °C.", "hopping, in the easiest direction": {"prefactor": "1.4e12, 1.4e12, 1.4e12, 1.4e12 (from vibrations of 2.0, 2.0 and 3.5 THz at the site, and 2.8 and 3.5 THz across the saddle)", "note": "The barrier is under 3 kT from 25 °C in PBEsol and RPBE, and from 100 °C in r²SCAN+rVV10. The motion is then no longer by separate hops, and the rate is only a scale.", "r²SCAN+rVV10": "6.6e10, 1.2e11, 2.5e11, 3.7e11", "PBEsol": "1.3e11, 2.2e11, 3.7e11, 5.0e11", "RPBE": "8.4e10, 1.5e11, 2.8e11, 4.1e11", "fastest_over_slowest": "2, 1.8, 1.5, 1.4"}, "exchange with a surface atom": {"prefactor": "1.4e12, 1.4e12, 1.4e12, 1.4e12 (assumed to be that for hopping in the easiest direction, so these rates may be tenfold off or more)", "r²SCAN+rVV10": "4.8e0, 9.7e2, 4.1e5, 1.2e7", "PBEsol": "3.3e2, 2.9e4, 4.6e6, 7.8e7", "RPBE": "1.8e2, 1.7e4, 3.3e6, 5.9e7", "fastest_over_slowest": "70, 30, 11, 6.5"}}, "routes_in_r²SCAN+rVV10": {"barrier for hopping, in the easiest direction": "Routes of this height span the whole plane. On the corrected potential one of them has 2 moves, of 1.7 and 1.7 Å, and advances by (-1.4, 2.5) Å.", "barrier for exchange with a surface atom": "On the corrected potential the Al atom that is pushed out ends 3.2 Å from where the adatom was."}, "sites_and_saddles_in_r²SCAN+rVV10": {"lowest site": {"place": "an fcc hollow (above no atom of the second layer)", "nearest_neighbours_A": "3 Al at 2.57", "height_over_the_clean_slab's_outermost_atom_A": 1.92, "most_displaced_atom_of_the_slab": "Al, by 0.12 Å", "adatom's_Bader_charge_e": -0.94, "adatom's_Hirshfeld_moment_muB": 0.0, "change_in_the_work_function_eV": -0.14, "atoms_around_the_adatom_A": "Ag 0.00 0.00 0.00; Al 0.00 1.76 -1.88; Al 1.52 -0.88 -1.88; Al -1.52 -0.88 -1.88; Al 2.86 1.65 -1.91; Al -2.87 1.65 -1.91; Al 0.00 -3.31 -1.91"}, "saddle of the hop": {"energy_over_the_lowest_site_eV": 0.079, "place": "a bridge", "nearest_neighbours_A": "2 Al at 2.50, 1 Al at 2.90", "height_over_the_clean_slab's_outermost_atom_A": 1.86, "most_displaced_atom_of_the_slab": "Al, by 0.21 Å", "adatom's_Bader_charge_e": -0.88, "adatom's_Hirshfeld_moment_muB": 0.0, "change_in_the_work_function_eV": -0.11, "adatom's_rough_share_of_the_motion_along_the_path": 0.91, "atoms_around_the_adatom_A": "Ag 0.00 0.00 0.00; Al -0.76 -1.46 -1.88; Al 0.88 1.38 -1.88; Al -2.02 1.17 -1.73; Al 2.14 -1.24 -1.74; Al -0.65 0.38 -4.07"}, "saddle of the exchange": {"energy_over_the_lowest_site_eV": 0.679, "nearest_neighbours_A": "1 Al at 2.44, 1 Al at 2.52, 1 Al at 2.53", "height_over_the_clean_slab's_outermost_atom_A": 1.4, "most_displaced_atom_of_the_slab": "Al, by 1.99 Å, with its neighbours 1 Ag at 2.44, 1 Al at 2.57, 1 Al at 2.58 Å", "adatom's_Hirshfeld_moment_muB": 0.0, "change_in_the_work_function_eV": 0.05, "adatom's_rough_share_of_the_motion_along_the_path": 0.61, "atoms_around_the_adatom_A": "Ag 0.00 0.00 0.00; Al -2.12 -1.20 0.13; Al 2.00 -0.54 -1.43; Al 0.50 2.03 -1.42; Al 0.29 -2.84 -1.31; Al -2.35 1.73 -1.32; Al 0.39 -1.36 -3.65; Al -1.01 1.06 -3.65; Al 3.36 1.97 -1.47"}, "end of the exchange": {"nearest_neighbours_A": "1 Al at 2.64, 2 Al at 2.70, 1 Al at 2.76, 1 Al at 2.77, 1 Al at 2.86, 1 Al at 2.88, 1 Al at 2.91", "height_over_the_clean_slab's_outermost_atom_A": -0.0, "most_displaced_atom_of_the_slab": "Al, by 2.47 Å, with its neighbours 1 Ag at 2.64, 2 Al at 2.64 Å", "place": "in the place of the atom that it pushed out", "adatom's_Bader_charge_e": -1.22, "adatom's_Hirshfeld_moment_muB": 0.0, "change_in_the_work_function_eV": 0.08, "atoms_around_the_adatom_A": "Ag 0.00 0.00 0.00; Al -1.56 -0.89 1.93; Al 2.70 -0.12 -0.03; Al 1.24 2.41 -0.03; Al 1.20 -0.95 -2.29; Al -0.23 1.53 -2.29; Al 1.19 -2.60 0.02; Al -1.66 2.35 0.02; Al -1.66 -0.95 -2.20; Al -1.71 -2.74 0.05; Al -3.23 -0.09 0.04; Al 2.65 1.54 -2.30; Al -0.24 -3.42 -2.27; Al -3.09 1.52 -2.27"}, "other site 1": {"energy_over_the_lowest_site_eV": 0.022, "place": "an hcp hollow (above an atom of the second layer)", "nearest_neighbours_A": "3 Al at 2.57", "height_over_the_clean_slab's_outermost_atom_A": 1.92, "most_displaced_atom_of_the_slab": "Al, by 0.11 Å", "adatom's_Bader_charge_e": -0.93, "adatom's_Hirshfeld_moment_muB": 0.0, "change_in_the_work_function_eV": -0.13, "atoms_around_the_adatom_A": "Ag 0.00 0.00 0.00; Al 1.51 0.87 -1.88; Al 0.00 -1.75 -1.88; Al -1.52 0.87 -1.88; Al 2.87 -1.66 -1.92; Al 0.00 3.32 -1.92; Al -2.88 -1.66 -1.92; Al 0.00 0.00 -4.13"}}, "clean_surface": {"work_function_eV": {"r²SCAN+rVV10": 4.07, "PBEsol": 4.03, "RPBE": 3.89}}, "free_atom": {"moment_muB": {"r²SCAN+rVV10": 1.0, "PBEsol": 1.0, "RPBE": 1.0}}, "run_times": ["r²SCAN+rVV10 relaxation of a bulk metal in the DFT code (1 atoms): 7 s on 8 vCPUs (AMD EPYC).", "r²SCAN+rVV10 relaxation of a clean slab (64 atoms): 76 s on 16 vCPUs (AMD EPYC).", "search for sites and paths on the learned potential PET-MAD-S v1.6.0 (65 atoms): 407 s on 8 vCPUs (AMD EPYC).", "r²SCAN+rVV10 single points that steer the search in the DFT code, 4 runs (65 atoms): 11 to 12 s each on one H100.", "search for sites and paths on the learned potential PET-MAD-S v1.6.0, corrected to the DFT points so far, 3 runs (65 atoms): 197 to 355 s each on 8 vCPUs (AMD EPYC).", "r²SCAN+rVV10 points that settle a minimum, and its search for lower states, in the DFT code, 3 runs (65 atoms): 25 to 27 s each on one H100.", "r²SCAN+rVV10 points that settle a saddle, and its search for lower states, in the DFT code, 2 runs (65 atoms): 26 to 28 s each on one H100.", "r²SCAN+rVV10 single point of a clean slab, with the search for lower states, in the DFT code (64 atoms): 352 s on 16 vCPUs (Intel Xeon).", "r²SCAN+rVV10 states of a free atom in the DFT code (1 atoms): 28 s on 8 vCPUs (AMD EPYC).", "r²SCAN+rVV10 single points for the adatom's vibrations in the DFT code, 2 runs (65 atoms): 14 to 15 s each on one H100.", "PBEsol relaxation of a bulk metal in the DFT code (1 atoms): 5 s on 8 vCPUs (AMD EPYC).", "PBEsol relaxation of a clean slab, 2 runs (64 atoms): 25 to 54 s each on 16 vCPUs (AMD EPYC, Intel Xeon).", "PBEsol single point of a clean slab, with the search for lower states, in the DFT code (64 atoms): 54 s on 16 vCPUs (AMD EPYC).", "PBEsol states of a free atom in the DFT code (1 atoms): 9 s on 8 vCPUs (AMD EPYC).", "PBEsol points that settle a minimum, and its search for lower states, in the DFT code, 2 runs (65 atoms): 20 to 22 s each on one H100.", "PBEsol points that settle a saddle, and its search for lower states, in the DFT code, 2 runs (65 atoms): 25 to 28 s each on one H100.", "RPBE relaxation of a bulk metal in the DFT code (1 atoms): 6 s on 8 vCPUs (AMD EPYC).", "RPBE relaxation of a clean slab, 2 runs (64 atoms): 21 to 111 s each on 16 vCPUs (Intel Xeon).", "RPBE single point of a clean slab, with the search for lower states, in the DFT code (64 atoms): 103 s on 16 vCPUs (Intel Xeon).", "RPBE states of a free atom in the DFT code (1 atoms): 10 s on 8 vCPUs (AMD EPYC).", "RPBE points that settle a minimum, and its search for lower states, in the DFT code, 2 runs (65 atoms): 20 s each on one H100.", "RPBE points that settle a saddle, and its search for lower states, in the DFT code, 2 runs (65 atoms): 28 to 33 s each on one H100."]}